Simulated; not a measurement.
{"formula": "Ba2Au3In", "space_group": "Fmmm", "property": "electric field gradients and quadrupole couplings", "method": {"name": "r²SCAN", "program": "dft", "known_error": "These runs use's own PAW data, which differ from the ground state's."}, "notes": ["The gradients are for atoms at rest. Vzz is the tensor's principal value of largest size. A coupling is the size of eQVzz/h, for the isotope's tabulated quadrupole moment Q (Stone, IAEA, INDC(NDS)-0833, 2021). A site's number counts its element's sites in the structure's order.", "Spin–orbit coupling is left out, which can move the gradients at and beside Au and In. In our tests it moved some heavy elements' by next to nothing, and Bi's in Bi₂Se₃ by over half."], "caution": "Some of these results are doubtful; see the notes after them.", "structure": {"cell": {"a": 8.797, "b": 9.794, "c": 16.621}, "sites": [["Ba", "8f", 0.25, 0.25, 0.25], ["Ba", "8g", 0.2397, 0, 0], ["Au", "8i", 0, 0, 0.167], ["Au", "16m", 0, 0.246, 0.4155], ["In", "8i", 0, 0, 0.3337]], "relaxed_in": "r²SCAN", "starting_structure": "a calculated one from the Alexandria database"}, "values": {"sites": {"Ba1": {"Vzz_1e21_V_per_m2": -2.04, "asymmetry": 0.29, "isotope": "137Ba", "quadrupole_coupling_size_MHz": 11.6, "highest_NQR_line_MHz": 5.9}, "Ba2": {"Vzz_1e21_V_per_m2": -3.91, "asymmetry": 0.0, "isotope": "137Ba", "quadrupole_coupling_size_MHz": 22.3, "highest_NQR_line_MHz": 11.1}, "Au1": {"Vzz_1e21_V_per_m2": 24.7, "asymmetry": 0.16, "Vzz_axis": "along a", "isotope": "197Au", "quadrupole_coupling_size_MHz": 326, "highest_NQR_line_MHz": 164}, "Au2": {"Vzz_1e21_V_per_m2": 31.2, "asymmetry": 0.4, "Vzz_axis": "along a", "isotope": "197Au", "quadrupole_coupling_size_MHz": 412, "highest_NQR_line_MHz": 212}, "In": {"Vzz_1e21_V_per_m2": 14.5, "asymmetry": 0.33, "isotope": "115In", "quadrupole_coupling_size_MHz": 270, "highest_NQR_line_MHz": 44.7}}}, "ground_state": {"method": "r²SCAN", "program": "dft", "energy_above_hull_meV_per_atom": 58, "magnetic_order": "none"}, "notes_on_the_results": {"notes": ["By Löwdin's projections in the DFT code, Au1's d orbitals hold 9.71 electrons, and dxy + dx²−y² − (dxz + dyz)/2 − dz² is −0.03, with z along the axis of Vzz; Au2's d orbitals hold 9.72 electrons, and dxy + dx²−y² − (dxz + dyz)/2 − dz² is −0.03, with z along the axis of Vzz. These counts move charge from anions to cations, so they compare only between sites with like neighbours, and to about 0.03 electron. A positive imbalance makes Vzz more positive, but uneven p orbitals, which aren't counted, often outweigh it.", "The gradient at Au1 and Au2 is less sure than the known error says. Those of linear gold(I) were 11 to 38% too small, and those of square-planar gold(III) up to 1.9 mm/s off, most of all where the measured one is near zero.", "At Ba1, Ba2 and In, a coarser mesh of k-points may change the gradient by up to a quarter, or by 0.04 × 10²¹ V/m² where it is small."]}, "run_times": {"this_property": ["r²SCAN single point with electric field gradients (12 atoms, 512 k-points): 54 s on 4 vCPUs (Intel Xeon).", "r²SCAN single point with electric field gradients on a coarser k-mesh as a check (12 atoms, 256 k-points): 31 s on 4 vCPUs (Intel Xeon).", "r²SCAN single point (12 atoms, 256 k-points): 18 s on 16 vCPUs (AMD EPYC).", "Together these used 10 vCPU-minutes."]}}